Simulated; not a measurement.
{"formula": "Sm2CoPdO6", "space_group": "P2_1/c", "property": "magnetic ground state among collinear orders", "method": {"name": "r²SCAN+U (U = 2.3 eV on Co)", "program": "our DFT code", "known_error": "On oxides and halides with a U in our tests, it told rightly whether a magnet has a net moment or is an antiferromagnet in 158 of 184, missed measured ordered moments by 0.3 μB on average, and gave an order to 10 of 11 that really have none. Its competing phases and elements may have used any of our builds. Put on one zero, their energies agreed within 0.13 meV per atom in nine of ten, but about one magnetic run in fifty ended in another state."}, "notes": ["The moments are spins alone, and a site's is that within a sphere whose radius is about 0.4 of its atom's shortest bond.", "Sm is calculated as trivalent, with its 4f electrons held in the core, so their moment and levels are left out. Its PAW file is pslibrary's, regenerated with an added f projector that was set by agreement with VASP.", "Sm's empty 4f level may really lie below the conduction band, and narrow the gap.", "In our tests on oxides, the gap in r²SCAN with a U missed measured ones by 0.5 eV on average, and was about as often too wide as too narrow."], "caution": "Some of these results are doubtful; see the notes after them.", "structure": {"cell": {"a": 5.357, "b": 5.751, "c": 9.374, "beta": 124.85}, "sites": [["Sm", "4e", 0.229, 0.0712, 0.7501], ["Co", "2a", 0, 0, 0], ["Pd", "2d", 0.5, 0, 0.5], ["O", "4e", 0.1415, 0.1932, 0.4479], ["O", "4e", 0.2572, 0.702, 0.4454], ["O", "4e", 0.3559, 0.0348, 0.2504]], "relaxed_in": "r²SCAN+U (U = 2.3 eV on Co)", "starting_structure": "a calculated one from the Alexandria database"}, "values": {"magnetic_order_without_4f_moments": "antiferromagnetic", "kind_of_order_is_decided_in_this_method": true, "net_moment_without_4f_moments_μB_per_formula_unit": 0.0, "site_moments_without_4f_moments_μB": {"Co": [2.51, -2.51]}, "list_of_orders": [{"order": "the ground state's order (spins opposed in all of the Co–Co pairs at 5.36 Å, half at 5.50 Å and none at 5.75 Å)", "energy_meV_per_magnetic_atom": -4.0}, {"order": "spins opposed in none of the Co–Co pairs at 5.36 Å, half at 5.50 Å and all at 5.75 Å", "energy_meV_per_magnetic_atom": -2.9}, {"order": "spins opposed in all of the Co–Co pairs at 5.36 Å, half at 5.50 Å and all at 5.75 Å", "energy_meV_per_magnetic_atom": -1.2}, {"order": "parallel spins", "energy_meV_per_magnetic_atom": 0}]}, "ground_state": {"method": "r²SCAN+U", "program": "our DFT code", "energy_above_hull_meV_per_atom": 0}, "notes_on_the_results": {"notes": ["By their coarse meshes of k-points, the list's energies can be several meV off.", "Spins are opposed in all of the Co–Co pairs at 5.36 Å and in half at 5.50 Å. The spins form alternating (1 0 −2) layers, 4.4 Å apart.", "This is the lowest state found from nine collinear starts. The list's distances and energies, per Co, are from rougher runs with fewer k-points, on the structure relaxed from parallel spins. With the full k-points, and relaxed only where that promised a gain, this state lies 4.3 meV per Co below parallel spins. Relaxing this order promised next to no gain, so its structure is the one to which the parallel start relaxed. The list leaves out further states, from +1.1 up.", "The electrons with a U may settle in several states, and this is the lowest that a search found in this cell."]}}